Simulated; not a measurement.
{"formula": "Pd4Cu3In", "space_group": "I4/mmm", "property": "optical response and colour of a metal", "method": {"name": "r²SCAN", "program": "dft", "known_error": "In our tests on 21 metals, its reflectance near 633 nm missed the measured one by 4 percentage points in the median, but by 19 to 28 in copper, TiN and AuAl₂, and in an earlier test by 38 in VN."}, "notes": ["The spectrum is that of independent particles, without local fields or spin–orbit coupling. The free electrons' damping isn't calculated, but taken as 0.1 eV. The transitions between bands are smeared by 0.1 eV, and their lifetimes, which would smooth peaks and dips, are left out.", "A reflectance is a flat surface's at normal incidence, and the colour is that of its mirror reflection in daylight. They and ε are means over polarisations. The film is free-standing and has that mean ε, and the sunlight is AM1.5G. The sphere is far smaller than the wavelength, and a value for a range is a mean over photon energy.", "r²SCAN puts the filled d bands of Cu too high, so any transitions from them begin too low, in a true metal by some tenths of an eV.", "The lowest plasmon is taken as the first energy at which ε₁ rises through zero with an ε₂ under 2, or under 5 if that zero is sharp."], "values": {"unscreened_plasma_energy_of_free_electrons_eV": 5.56, "least_unscreened_plasma_energy_over_polarisations_eV": 5.28, "polarisation_of_plasmon_and_onset": "along c", "lowest_plasmon_eV": null, "interband_onset_eV": null, "reflectance_percent": {"450 nm": 55, "550 nm": 60, "633 nm": 63, "650 nm": 63}, "permittivity_at_633_nm": {"ε1": -8.4, "ε2": 18}, "interband_ε2": {"0.5 eV": 51, "0.75 eV": 25, "1 eV": 30, "1.25 eV": 25, "1.5 eV": 22, "2 eV": 17, "3 eV": 9.2, "5 eV": 5.1}, "plasmonic_quality_−ε1/ε2_at_633_nm": 0.46, "colour_CIELAB": {"L*": 82, "a*": 0, "b*": 4, "C*": 4}, "sunlight_absorbed_by_an_opaque_piece_percent": 35, "daylight_through_a_10_nm_film_percent": 27, "width_of_hyperbolic_range_eV": 0.0, "absorption_of_a_small_sphere_in_water_um2_per_um3": {"400 to 700 nm": 21, "700 to 1350 nm": 5.0}, "mean_interband_ε2_from_800_to_2500_nm": 28}, "structure": {"cell": {"a": 4.2, "c": 12.881}, "sites": [["Pd", "8g", 0, 0.5, 0.1316], ["Cu", "2a", 0, 0, 0], ["Cu", "4e", 0, 0, 0.2485], ["In", "2b", 0, 0, 0.5]], "relaxed_in": "r²SCAN", "starting_structure": "a guess, made by putting other elements into a known structure and scaling its cell"}, "ground_state": {"method": "r²SCAN", "program": "dft", "energy_above_hull_meV_per_atom": 0, "magnetic_order": "none"}, "notes_on_the_results": {"notes": ["The free electrons' plasma energy is 5.56 eV (5.3 across c and 6.1 along c). The plasmon is given for light polarised along c, where the crystal conducts best. That polarisation's ε₁ first rises through zero at 6.51 eV, but with an ε₂ of 3.9 that is too damped to count as a plasmon. With such a loss a zero counts only if its width is under a fifth of its energy, and this one's width is more than that energy. That polarisation has no plasmon up to 24 eV.", "For light polarised along c, the ε₂ of the transitions between bands is already over 1 at 0.3 eV, the lowest energy that is looked at, so no onset is given.", "The absorption of a small sphere of it in water has no strong, clear peak between 0.5 and 5 eV, but rises to 74 μm² per μm³ by 5 eV. The sphere's plasmon needs ε₁ near −3.5 and a small ε₂.", "From 6.53 eV to 6.92 eV, ε₁ is negative for one polarisation and positive for another, and that is the widest of several such stretches. But to count as hyperbolic it has to be larger in size than ε₂ in both, and no such range is 0.05 eV wide. Within that stretch it comes nearest at 6.76 eV, where ε is 0.57 + 3.5i across c and −0.25 + 3.7i along c."]}, "run_times": {"this_property": ["r²SCAN single point with independent-particle optics (8 atoms, 512 k-points, 128 bands, k·p interpolation between the k-points): 80 s on 4 vCPUs (AMD EPYC)."]}}